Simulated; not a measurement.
{"formula": "Y3MgIn3Te8", "space_group": "R-3m", "property": "electric field gradients and quadrupole couplings", "method": {"name": "r²SCAN+rVV10", "program": "dft", "known_error": "In our tests on 74 crystals, 83 quadrupole couplings of various elements lay typically 10% from the measured ones, and within 25% four times in five, though small ones can be far off."}, "notes": ["The gradients are for atoms at rest. Vzz is the tensor's principal value of largest size. A coupling is the size of eQVzz/h, for the isotope's tabulated quadrupole moment Q (Stone, IAEA, INDC(NDS)-0833, 2021). A site's number counts its element's sites in the structure's order.", "Spin–orbit coupling is left out, which can move the gradients at and beside In and Te. In our tests it moved some heavy elements' by next to nothing, and Bi's in Bi₂Se₃ by over half."], "caution": "Some of these results are doubtful; see the notes after them.", "values": {"sites": {"Y": {"Vzz_1e21_V_per_m2": 1.71, "asymmetry": 0.52}, "Mg": {"Vzz_1e21_V_per_m2": -0.22, "asymmetry": 0.0, "isotope": "25Mg", "quadrupole_coupling_size_MHz": 1.04, "highest_NQR_line_MHz": 0.313}, "In": {"Vzz_1e21_V_per_m2": 2.22, "asymmetry": 0.45, "Vzz_axis": "towards a neighbouring Te", "isotope": "115In", "quadrupole_coupling_size_MHz": 41.3, "highest_NQR_line_MHz": 6.78}, "Te1": {"Vzz_1e21_V_per_m2": 10.9, "asymmetry": 0.0}, "Te2": {"Vzz_1e21_V_per_m2": 16.1, "asymmetry": 0.96}}}, "structure": {"cell": {"a": 8.65, "c": 22.499}, "sites": [["Y", "9d", 0.5, 0, 0.5], ["Mg", "3b", 0, 0, 0.5], ["In", "9e", 0.5, 0, 0], ["Te", "6c", 0, 0, 0.2467], ["Te", "18h", 0.163, 0.837, 0.577]], "relaxed_in": "r²SCAN+rVV10", "starting_structure": "a calculated one from the Alexandria database"}, "ground_state": {"method": "r²SCAN+rVV10", "program": "dft", "energy_above_hull_meV_per_atom": 114, "magnetic_order": "none"}, "notes_on_the_results": {"notes": ["By Löwdin's projections, In's p orbital along the axis of Vzz holds 0.43 electrons, and the two across it 0.47 each on average. These counts move charge from anions to cations, so they compare only between sites with like neighbours, and to about 0.03 electron. In our tests an imbalance of under 0.2 electron followed the gradient poorly.", "At Y, Mg, Te1 and Te2, a coarser mesh of k-points may change the gradient by up to a quarter, or by 0.04 × 10²¹ V/m² where it is small.", "Where the asymmetry is near 1, Vzz's sign and axis say little."]}, "run_times": {"this_property": ["r²SCAN+rVV10 single point with electric field gradients, 2 runs (15 atoms): 22 s (6×6×6 k-mesh) and 25 s (432 k-points) on 16 vCPUs (Intel Xeon).", "r²SCAN+rVV10 single point (15 atoms, 6×6×6 k-mesh): 30 s on 16 vCPUs (Intel Xeon).", "Together these used 21 vCPU-minutes."]}}